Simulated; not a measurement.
{"formula": "TaON", "space_group": "C2/m", "property": "point defect", "of": {"defect": "Ti on Ta's site", "site": ["Ta", "4i", 0.1885, 0, 0.8049]}, "method": {"name": "HSE06 supercell at one k-point, with the atoms held where r²SCAN left them after a search in PBEsol, and corrected for its size", "program": "VASP 6.6.1, with our DFT code for the band gap and the permittivities, and pydefect 0.10.1 for the correction", "known_error": "Only two deep acceptors' levels were checked, which were 0.06 and 0.13 eV deeper than measured."}, "notes": ["Charges from +1 to −2 were calculated, in a supercell of 72 atoms whose images lie 9.7 Å apart. There, at one mean-value k-point, away from Γ, VASP relaxed eleven defect structures with PBEsol, and then, with r²SCAN, the best at each charge that the defect held. A relaxation stops, often at its first step in the second functional, once it is predicted to gain under 4 meV more in the first or 8 meV in the second, and that gain is counted. One that runs out of steps may have up to 50 meV left. The size correction (after Kumagai and Oba) uses a static permittivity of 31 to 41 by axis. Of two sites it is on the one that is lowest at a charge of −1, by 0.01 eV in PBEsol. Its other charges were started only there, and on another site its levels may differ.", "VASP then ran HSE06 on three of the defect's structures and on the perfect cell, with the atoms held. Those are the states that were stable in r²SCAN or might become so, and the hybrid hasn't tested any other charge. The valence-band top is the perfect cell's highest level, moved by r²SCAN's step from its k-point to the true top, and the gap of 3.4 eV is HSE06's by our DFT code. These values leave out spin–orbit coupling, which hardly changes the ground state's gap.", "Only the nearest neighbours are listed, so longer bonds may be left out.", "In such a compound of Ta, HSE06's gap may be too wide as well as too narrow, and the levels' depths err with it.", "The remaining notes are on the crystal's structure and ground state.", "A real form can lie above another if it is made at high pressure or temperature. DFT can also misrank two forms, as r²SCAN puts rutile above anatase, and hcp Co above bcc.", "The gap in r²SCAN is typically 20 to 30% too narrow, by our tests."], "caution": "Some of these results are doubtful; see the notes after them.", "values": {"host_band_gap_eV": 3.38, "stable_charges": [0, -1], "further_charges_may_be_stable": true, "transition_levels": [{"charges": "0/-1", "above_valence_band_eV": null, "below_conduction_band_eV": null}]}, "structure": {"cell": {"a": 13.063, "b": 3.857, "c": 6.722, "beta": 107.68}, "sites": [["Ta", "4i", 0.1023, 0, 0.2078], ["Ta", "4i", 0.1885, 0, 0.8049], ["O", "4i", 0.1403, 0, 0.5065], ["O", "4i", 0.3649, 0, 0.7892], ["N", "4i", 0.0543, 0, 0.863], ["N", "4i", 0.2586, 0, 0.1476]], "relaxed_in": "r²SCAN", "starting_structure": "a measured one from the Crystallography Open Database"}, "ground_state": {"method": "r²SCAN", "program": "our DFT code", "energy_above_hull_meV_per_atom": 42, "magnetic_order": "none"}, "notes_on_the_results": {"notes": ["A charge of −2 isn't counted, since its last carriers may belong to the host, and stay near the defect only in so small a cell. But it may be a real state of the defect.", "As the Fermi level rises through the gap, the defect's charge seems to go from 0 to −1, then −2. (0/−1) isn't settled: at a charge of 0, the search for a trapped hole found only one that has at most a quarter of its orbital on any one atom, and whose depth this method can't give. Such a carrier can still be a small polaron that one atom shares with its neighbours. By r²SCAN or r²SCAN+rVV10, with the self-interaction taken out, most that we examined had over two thirds of their orbital on seven atoms. (−1/−2) isn't settled, and came out 3.31 eV above the valence-band top and 0.07 eV below the conduction-band bottom. It isn't known whether the defect can turn positive.", "Counting from the valence-band top, the study from r²SCAN's energies, in the same gap, has (0/−1) not settled.", "At a charge of −1, it has 4 N at 1.88 to 2.19 Å and 1 O at 1.90 Å, where Ta had 1 O at 1.91 Å and 4 N at 1.91 to 2.21 Å. At a charge of −2, with one unpaired electron and 31% of the atoms' spin on one Ti, it has 4 N at 1.91 to 2.19 Å and 1 O at 1.92 Å, where Ta had 1 O at 1.91 Å and 4 N at 1.91 to 2.21 Å.", "In HSE06 some of the charge is in a band at a charge of 0, so that state is left out.", "Where Ti has a partly filled d or f shell, its levels are less sure, since its structures and spins are r²SCAN's, and a hybrid too can misplace such a shell. That near the conduction-band bottom, and at so high a charge, (−1/−2) may not lie in the gap at all, given the error of the correction for the cell's size.", "These further numbers aren't settled. A state at a charge of 0 isn't counted, since some of the charge is in a band. If it is counted, then by HSE06's own states, at 0, −1 and −2, (0/−1) lies 0.27 eV above the valence-band top. The energy of a hole in a wide orbital depends on the cell. At its one k-point, the perfect crystal's highest filled level lies 0.02 eV below the valence-band top, and the hole gains up to 0.14 eV by exchange with itself.", "The remaining notes are on the crystal's structure and ground state.", "The crystal lies 42 meV per atom above another structure of this formula, a measured one (COD 1525454) in space group P2_1/c."]}, "run_times": {"this_property": ["Our DFT code, r²SCAN single point (12 atoms, 72 k-points): 8 s on 4 vCPUs (AMD EPYC).", "Our DFT code, HSE06 single point with band energies (12 atoms, 72 k-points, bands at 7 k-points): 78 s on 16 vCPUs (AMD EPYC).", "Our DFT code, r²SCAN single point with band energies (12 atoms, 135 k-points, bands at 4 k-points): 10 s on 4 vCPUs (AMD EPYC).", "Our DFT code, r²SCAN DFPT Γ-point phonons, permittivity and Born charges with their ground state (12 atoms, 96 k-points, further k-points of its own for the field's response): 35 s on 16 vCPUs (AMD EPYC).", "pydefect, finite-size charge corrections, 22 runs: 2 to 4 s each on 4 vCPUs, summing to 57 s.", "Its runs, timed or not, include those on the perfect crystal, and the semilocal search for the defect's structures."]}}